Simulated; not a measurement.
{"formula": "La6As3TeSe2", "space_group": "C2/m", "property": "orbital make-up of the electronic states", "method": {"name": "r²SCAN+rVV10, with Löwdin's projections of the states", "program": "our DFT code", "known_error": "In our tests on 61 crystals, our DFT code and VASP agreed within 0.05 eV on a centre and 1 point on a share nine times in ten, but another choice of orbitals often changes a share by 10 to 60% of itself, and typically moves a centre by 0.1 eV, or by 0.3 for an early metal's d and 0.7 for a metal's p."}, "notes": ["Our DFT code projects the states on free atoms' orbitals, made orthogonal by Löwdin's method, and our own script averages over energy, so counts and shares are approximate.", "A shell's centre is the mean energy of the middle 80% of its filled states, over all its element's atoms, and its marks are the means around their 10% and 90% points. Its count includes its share of the bonds, so a formally empty shell has one too.", "Energies are from the Fermi level, and states are counted down to −12 eV, or −17 for La 5d, As 4s, As 4p, Te 5s, Te 5p and Se 4p. A shell may have gaps between its marks, so its centre is a mean and needn't be a level. Weight in a distant band can pull a mark far out, and the centre too.", "Densities of states are of both spins, and are converged to about 5%, except beside narrow peaks and in dips. Those at the Fermi level are averaged over about 0.1 eV, so beside a steep edge they take in its tail.", "The rest of the states lies in shells that aren't named, such as most elements' outer s, or in no orbital, as between the atoms. Most metals' empty p shells aren't projected on, so their neighbours' counts and shares take in part of that weight.", "The d shell of La is wide enough to take in part of the neighbours' states, so its weight in the filled states and at the Fermi level can be too high.", "The f shell of La is empty in the free atom, so its count is mixed in from other states, and its weight in the filled states and at the Fermi level depends much on the projection.", "These states are calculated without spin–orbit coupling, which would split Se 4p and Te 5p."], "values": {"filled_shells": {"La 5d": {"electrons_per_atom": 2.0, "centre_eV": null, "lower_mark_eV": null, "upper_mark_eV": -0.4}, "La 4f": {"electrons_per_atom": 0.2, "centre_eV": -2.31, "lower_mark_eV": -4.7, "upper_mark_eV": -0.2}, "As 4s": {"electrons_per_atom": 1.5, "centre_eV": -10.59, "lower_mark_eV": -10.7, "upper_mark_eV": -10.5}, "As 4p": {"electrons_per_atom": 3.7, "centre_eV": -2.61, "lower_mark_eV": -3.5, "upper_mark_eV": -2.2}, "Te 5s": {"electrons_per_atom": 1.6, "centre_eV": -12.06, "lower_mark_eV": -12.2, "upper_mark_eV": -11.7}, "Te 5p": {"electrons_per_atom": 4.4, "centre_eV": -3.81, "lower_mark_eV": -4.6, "upper_mark_eV": -2.5}, "Se 4p": {"electrons_per_atom": 4.6, "centre_eV": -4.16, "lower_mark_eV": -4.7, "upper_mark_eV": -3.1}}, "states_at_the_fermi_level_per_eV_per_atom": 0.41, "mean_states_per_eV_per_atom_in_ranges_from_the_fermi_level": {"−1.5 to 0 eV": 0.17, "−0.3 to 0 eV": 0.36, "0 to 0.3 eV": 0.43, "0 to 1.5 eV": 0.85}, "shares_at_the_fermi_level_percent": {"La 5d": 75, "La 4f": 13, "As 4p": 4, "Se 4p": 2, "Te 5p": 1, "the rest": 4}, "states_at_the_fermi_level_per_eV_per_atom_of_its_element": {"La 5d": 0.61, "La 4f": 0.1, "As 4s": 0.002, "As 4p": 0.064, "Te 5s": 0.002, "Te 5p": 0.069, "Se 4p": 0.061}}, "structure": {"cell": {"a": 19.131, "b": 4.366, "c": 8.791, "beta": 103.81}, "sites": [["La", "4i", 0.1648, 0, 0.0881], ["La", "4i", 0.1729, 0, 0.5803], ["La", "4i", 0.4986, 0, 0.7664], ["As", "2a", 0, 0, 0], ["As", "4i", 0.3345, 0, 0.668], ["Te", "2c", 0, 0, 0.5], ["Se", "4i", 0.3323, 0, 0.1658]], "relaxed_in": "r²SCAN+rVV10", "starting_structure": "a calculated one from the Alexandria database"}, "ground_state": {"method": "r²SCAN+rVV10", "program": "our DFT code", "energy_above_hull_meV_per_atom": 11, "magnetic_order": "none"}, "notes_on_the_results": {"notes": ["Part of La 5d lies far down, among the s bands, which pull its lower mark down to −8.5 eV, and can pull its centre too, which comes out at −3.09 eV, so neither is given as a value.", "Within 1.5 eV of the Fermi level the density of states, per eV and atom and averaged over about 0.1 eV, is highest (2.71) at the upper end of that range. Unaveraged, it is under 0.002, as in a gap or a very light band, from about −1.77 to −1.27 eV."]}, "run_times": {"this_property": ["Our DFT code, r²SCAN+rVV10 single point with density of states (12 atoms, 256 k-points, 2,048-point k-mesh for the density of states): 2.0 min on 16 vCPUs (AMD EPYC)."]}}